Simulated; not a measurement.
{"formula": "CsHg(CO3)2", "space_group": "C2/c", "property": "electric field gradients and quadrupole couplings", "method": {"name": "r²SCAN", "program": "dft", "known_error": "In our tests on 74 crystals, none a known magnet or with a U, 83 quadrupole couplings lay typically 10% from the measured ones, but small ones can be far off, and in four salts with nearly degenerate d orbitals Fe's Mössbauer splittings were mostly 1.6 to 3 times too large."}, "notes": ["The gradients are for atoms at rest. Vzz is the tensor's principal value of largest size. A coupling is the size of eQVzz/h, for the isotope's tabulated quadrupole moment Q (Stone, IAEA, INDC(NDS)-0833, 2021). A site's number counts its element's sites in the structure's order. The gradients are calculated with harder PAW data than usual, which can change the gradients at elements other than Hg by about a tenth.", "Spin–orbit coupling is left out, which can move the gradients at and beside Hg. In our tests it moved some heavy elements' by next to nothing, and Bi's in Bi₂Se₃ by over half.", "The gradients are those of the magnetic state, whose order, uneven filling of the orbitals or slight distortion can give a site a gradient or an asymmetry that the structure's symmetry forbids. Where it makes a site's atoms differ, the largest is given. An NQR line leaves out the hyperfine field of that order, which would split it.", "The remaining notes are on the crystal's structure and ground state.", "Without a U, r²SCAN can turn an insulating oxide or halide with moments into a metal.", "r²SCAN can give a metal moments that are too large, or that the real one lacks, and can choose the wrong order."], "caution": "Some of these results are doubtful; see the notes after them.", "structure": {"cell": {"a": 11.531, "b": 9.122, "c": 8.1, "beta": 126.22}, "sites": [["Cs", "4e", 0, 0.1936, 0.25], ["Hg", "4e", 0, 0.6992, 0.25], ["C", "8f", 0.236, 0.4139, 0.1203], ["O", "8f", 0.1375, 0.0937, 0.7166], ["O", "8f", 0.1592, 0.2922, 0.058], ["O", "8f", 0.1829, 0.4704, 0.5177]], "relaxed_in": "r²SCAN", "starting_structure": "a calculated one from the Alexandria database"}, "values": {"sites": {"Cs": {"Vzz_1e21_V_per_m2": 3.03, "asymmetry": 0.29, "isotope": "133Cs", "quadrupole_coupling_size_MHz": 0.252, "highest_NQR_line_MHz": 0.053}, "C": {"Vzz_1e21_V_per_m2": 3.83, "asymmetry": 0.49}, "O1": {"Vzz_1e21_V_per_m2": 9.13, "asymmetry": 0.49, "isotope": "17O", "quadrupole_coupling_size_MHz": 5.65, "highest_NQR_line_MHz": 1.62}, "O2": {"Vzz_1e21_V_per_m2": 11.8, "asymmetry": 0.78, "isotope": "17O", "quadrupole_coupling_size_MHz": 7.33, "highest_NQR_line_MHz": 2.01}, "O3": {"Vzz_1e21_V_per_m2": 8.33, "asymmetry": 0.41, "isotope": "17O", "quadrupole_coupling_size_MHz": 5.16, "highest_NQR_line_MHz": 1.5}}}, "ground_state": {"method": "r²SCAN", "program": "dft", "energy_above_hull_meV_per_atom": 61, "magnetic_order": "ferromagnetic", "kind_of_order_is_decided_in_this_method": false}, "notes_on_the_results": {"notes": ["At Cs, C, O1, O2 and O3, a coarser mesh of k-points may change the gradient by up to a quarter, or by 0.04 × 10²¹ V/m² where it is small.", "The remaining notes are on the crystal's structure and ground state.", "The magnetic order is undecided, since a rougher run with opposed spins, which are slight within the atomic spheres, ended near or below parallel spins and wasn't followed up."]}, "run_times": {"this_property": ["r²SCAN single point with electric field gradients, 2 runs (20 atoms, spin-polarised, 800 eV cutoff): 2.1 min (252 k-points) and 6.2 min (576 k-points) on 16 vCPUs (Intel Xeon)."]}}